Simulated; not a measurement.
{"formula": "Cs3In2Sb3", "space_group": "Cmcm", "property": "Mössbauer parameters", "of": {"nucleus": "121Sb"}, "method": {"name": "r²SCAN+rVV10", "program": "dft", "known_error": "In our tests its isomer shifts missed 16 measured ones by 0.5 mm/s on average, and its quadrupole couplings missed 83 measured ones of various elements, three of them Sb's, by 10% in the median."}, "notes": ["The parameters are for atoms at rest. Velocities are for the γ ray of 37.13 keV. The coupling is eQVzz, for the ground level's tabulated quadrupole moment Q of −543 mb (Stone, IAEA, INDC(NDS)-0833, 2021). A site's number counts its element's sites in the structure's order.", "The isomer shift is against InSb, from the density at the nucleus by a straight line that is fitted to the measured shifts of 16 sites. In our tests that line put InSb itself at +0.47 mm/s, and not at zero. How well it ranks similar crystals hasn't been tested.", "Spin–orbit coupling is left out, which can move the gradients at and beside In and Sb. In our tests it moved some heavy elements' by next to nothing, and Bi's in Bi₂Se₃ by over half."], "caution": "The crystal's structure or ground state is in some doubt; see the notes after the results.", "structure": {"cell": {"a": 4.875, "b": 15.256, "c": 16.87}, "sites": [["Cs", "4c", 0, 0.1299, 0.25], ["Cs", "8f", 0, 0.442, 0.1101], ["In", "8f", 0, 0.2603, 0.5945], ["Sb", "4c", 0, 0.824, 0.25], ["Sb", "8f", 0, 0.1444, 0.0427]], "relaxed_in": "r²SCAN+rVV10", "starting_structure": "a calculated one from the Alexandria database"}, "values": {"sites": {"Sb1": {"isomer_shift_mm_per_s": 0.17, "quadrupole_coupling_mm_per_s": 17.72, "Vzz_1e21_V_per_m2": -40.4, "asymmetry": 0.52, "Vzz_axis": "along a"}, "Sb2": {"isomer_shift_mm_per_s": -0.24, "quadrupole_coupling_mm_per_s": 7.84, "Vzz_1e21_V_per_m2": -17.9, "asymmetry": 0.26, "Vzz_axis": "along b"}}, "mean_isomer_shift_mm_per_s": -0.11}, "ground_state": {"method": "r²SCAN+rVV10", "program": "dft", "energy_above_hull_meV_per_atom": 27, "magnetic_order": "none"}, "notes_on_the_results": {"notes": ["By Löwdin's projections, Sb1's valence shell holds 1.56 s and 3.65 p electrons, of which the p orbital along the axis of Vzz holds 1.47 electrons, and the two across it 1.09 each on average; Sb2's valence shell holds 1.55 s and 3.56 p electrons, of which the p orbital along the axis of Vzz holds 1.33 electrons, and the two across it 1.11 each on average. These counts move charge from anions to cations, so they compare only between sites with like neighbours, and to about 0.03 electron. In our tests such counts followed large changes of a gradient, but not always those of about 10%. In a few test crystals an s electron was worth about −19 mm/s of shift, and a p electron +1.", "The remaining notes are on the crystal's structure and ground state.", "In r²SCAN+rVV10, a gap as narrow as this crystal's is often half the real one, or less."]}, "run_times": {"this_property": ["r²SCAN+rVV10 single point with electric field gradients (16 atoms, 80 k-points): 8 s on 16 vCPUs (AMD EPYC).", "r²SCAN+rVV10 single point (16 atoms, 80 k-points): 37 s on 16 vCPUs (Intel Xeon).", "Together these used 12 vCPU-minutes."]}}